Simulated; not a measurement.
{"formula": "V6FeCo", "space_group": "P4/mmm", "property": "relaxed structure and formation energy", "method": {"name": "r²SCAN", "program": "dft", "known_error": "On magnetic metals in our tests, it missed measured formation enthalpies by 0.08 eV per atom and volumes by 2% on average. Its competing phases and elements may have used any of our builds. Put on one zero, their energies agreed within 0.13 meV per atom in nine of ten, but about one magnetic run in fifty ended in another state."}, "notes": ["A learned potential took the relaxation's first steps, and DFT finished it. No distortion of lower symmetry was looked for, except any that an order of spins or orbitals brings, so the crystal may be unstable against one.", "The hull is built from a list of measured and predicted phases of these elements, in the same method. Most of those were relaxed by a learned potential and then loosely by DFT, which in a few left the potential's cell as it was.", "In our tests the cohesive energies of 22 transition metals missed by 0.4 eV per atom on average, and a compound carries its elements' errors in proportion.", "The states at the Fermi level are averaged over about 0.1 eV.", "A label such as V1 counts that element's sites, in the structure's order.", "The formation energy is relative to bcc V, ferromagnetic bcc Fe and ferromagnetic fcc Co (lower in r²SCAN than its usual form).", "r²SCAN puts the magnetic metals Cr, Fe and Co too low in energy beside many of their compounds, so one that has been made can seem unstable, most of all where that element is among its competing phases. In our tests, the formation energies of CoSb, Co₂P, Zr₂Co, HfCo₂, FeGe, FeSi and Cr₃Si lay about 0.1 to 0.2 eV per atom above measured ones, but those of Pt's alloys with Cr or Fe (CrPt₃, FePt, FePt₃ and Fe₃Pt) lay about as far below.", "r²SCAN can give a metal moments that are too large, or that the real one lacks, and can choose the wrong order."], "caution": "Some of these results are doubtful; see the notes after them.", "values": {"formation_energy_eV_per_atom": -0.068, "energy_above_hull_meV_per_atom": 55, "cohesive_energy_eV_per_atom": 4.75, "band_gap_eV": 0.0, "states_at_fermi_level_per_eV_per_atom": 0.53, "unenhanced_sommerfeld_coefficient_mJ_per_K2_per_mol_of_atoms": 1.24, "density_g_per_cm3": 7.02, "volume_Å3_per_atom": 12.43, "magnetic_order": "ferrimagnetic", "kind_of_order_is_decided_in_this_method": false, "net_moment_μB_per_formula_unit": 0.77, "dimensions_of_bonding": 3, "is_polar": false, "nearest_neighbours_Å": {"V–Co": 2.53, "V–Fe": 2.53, "V–V": 2.53}, "neighbours": {"V1": "8 V at 2.53 Å, 4 Co at 2.92 Å and 2 Fe at 2.92 Å", "V2": "8 V at 2.53 Å, 4 Fe at 2.92 Å and 2 Co at 2.92 Å", "V3": "10 V (4 at 2.53 and 6 at 2.91 to 2.93 Å), 2 Co at 2.53 Å and 2 Fe at 2.53 Å", "Fe": "14 V (8 at 2.53 and 6 at 2.92 Å)", "Co": "14 V (8 at 2.53 and 6 at 2.92 Å)"}, "lowest_mixture_of_other_formulas": [{"formula": "V3Co", "space_group": "Pm-3n", "share_of_atoms": 0.5, "formation_energy_eV_per_atom": -0.16, "structure_is_from": "the Materials Project"}, {"formula": "V3Fe", "space_group": "P4/mmm", "share_of_atoms": 0.5, "formation_energy_eV_per_atom": -0.085, "structure_is_by_analogy": true}], "energy_above_that_mixture_meV_per_atom": 55}, "structure": {"cell": {"a": 4.127, "c": 5.838}, "sites": [["V", "1a", 0, 0, 0], ["V", "1d", 0.5, 0.5, 0.5], ["V", "4i", 0, 0.5, 0.2492], ["Fe", "1b", 0, 0, 0.5], ["Co", "1c", 0.5, 0.5, 0]], "relaxed_in": "r²SCAN", "before_relaxation": {"source": "a calculated one from the Open Quantum Materials Database", "space_group": "P4/mmm", "cell": {"a": 4.1, "c": 5.795}, "sites": [["V", "1a", 0, 0, 0], ["V", "1d", 0.5, 0.5, 0.5], ["V", "4i", 0, 0.5, 0.2525], ["Fe", "1b", 0, 0, 0.5], ["Co", "1c", 0.5, 0.5, 0]]}}, "notes_on_the_results": {"notes": ["Another structure of this formula, one built by analogy with a form of V₆FeNi, in space group Pm-3, lies 51 meV per atom below the crystal. That structure has a formation energy of −0.119 eV per atom and 12.4 Å³ per atom, and is listed with 8 atoms in its primitive cell. On its own mesh of k-points, that structure's gap is zero in r²SCAN.", "The magnetic order is undecided, since the lowest states are too close to rank with confidence."]}, "run_times": {"relaxation_and_ground_state": ["The learned potential PET-OMat, first guess at the structure, which DFT may not use (8 atoms): 6 s on 4 vCPUs (AMD EPYC).", "r²SCAN single point, 2 runs (8 atoms, spin-polarised): 32 s (96 k-points) and 48 s (392 k-points, light settings) on 4 vCPUs (Intel Xeon).", "r²SCAN relaxation, 3 runs (8 atoms, spin-polarised): from 19 s (392 k-points, 6 steps) to 21 s (360 k-points, 8 steps) on 16 vCPUs (Intel Xeon), summing to 61 s.", "r²SCAN single point, 65 runs (8 atoms): from 11 s (490 k-points, light settings) to 81 s (490 k-points, spin-polarised, light settings) on 4 vCPUs (Intel Xeon), summing to 48 min.", "r²SCAN single point, 10 runs (16 atoms, spin-polarised, light settings): from 14 s (250 k-points) to 55 s (245 k-points) on 16 vCPUs (Intel Xeon), summing to 4.9 min.", "r²SCAN single point with band energies (8 atoms, 864 k-points, bands at 207 k-points, spin-polarised): 23 s on 16 vCPUs (Intel Xeon).", "Together these used 4.9 vCPU-hours."]}}